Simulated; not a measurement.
{"formula": "YbSn", "space_group": "P4/mmm", "property": "plasma frequency and Fermi velocity", "method": {"name": "r²SCAN", "program": "The DFT code and BoltzTraP2 26.3.1", "known_error": "In our tests on 28 metals, its plasma frequencies missed the measured ones by 13% in the median and were mostly too high, most of all in the magnets Fe and FeSn, at 1.7 and 2.6 times the measured."}, "notes": ["BoltzTraP2 interpolated the bands from 2205 irreducible k-points. The sums over the Fermi surface are at 300 K, without spin–orbit coupling. The plasma frequency is Drude's, unscreened. All electrons are taken to have one mean free path λ, which isn't calculated. Correlations that make electrons heavier are left out.", "The remaining notes are on the crystal's structure and ground state.", "A real form can lie above another if it is made at high pressure or temperature. DFT can also misrank two forms, as r²SCAN puts rutile above anatase, and hcp Co above bcc.", "r²SCAN binds trivalent Yb too weakly, by about 0.6 eV for each Yb atom beyond its usual error, and divalent YbCl₂ by 0.4, in our tests against measurement. It also puts Yb's filled 4f levels too high, which narrows the gap of a compound of divalent Yb or closes it."], "caution": "The crystal's structure or ground state is in some doubt; see the notes after the results.", "structure": {"cell": {"a": 3.461, "c": 4.408}, "sites": [["Yb", "1a", 0, 0, 0], ["Sn", "1d", 0.5, 0.5, 0.5]], "relaxed_in": "r²SCAN", "starting_structure": "a measured one from the Crystallography Open Database"}, "values": {"plasma_frequency_eV": 4.72, "rms_fermi_velocity_1e5_m_per_s": 6.06, "resistivity_times_mean_free_path_1e-16_ohm_m2": 14.1, "lowest_plasma_frequency_eV": 3.1, "highest_plasma_frequency_eV": 5.35, "resistivity_times_mean_free_path_along_best_axis_1e-16_ohm_m2": 11.4, "resistivity_times_mean_free_path_along_worst_axis_1e-16_ohm_m2": 27.0}, "ground_state": {"method": "r²SCAN", "program": "dft", "energy_above_hull_meV_per_atom": 13, "magnetic_order": "none"}, "notes_on_the_results": {"notes": ["The plasma frequency is 5.35 eV in the ab plane and 3.10 along c, with a root mean square of 4.72. On their own k-mesh, these sums have 0.61 states per eV and atom at the Fermi level.", "The resistivity times λ is 11.4 × 10⁻¹⁶ Ω m² in the ab plane and 27.0 along c, with a harmonic mean of 14.1.", "The remaining notes are on the crystal's structure and ground state.", "The crystal lies 13 meV per atom above another structure of this formula, one built by analogy with a form of CaSn, in space group Cmcm.", "Spin–orbit coupling takes the ground state's density of states at the Fermi level from 0.61 to 0.91 per eV per atom. So large a change may come from a sharp peak, and is then unreliable."]}, "run_times": {"this_property": ["r²SCAN single point with band energies, 7 runs (2 atoms, 768 k-points): from 8 s (bands at 144 k-points) to 34 s (bands at 2,205 k-points) on 4 vCPUs (AMD EPYC), summing to 94 s.", "BoltzTraP2, band interpolation and Boltzmann transport, 4 runs (2 atoms, 7 bands): from 24 s (144 irreducible k-points) to 50 s (2,205 irreducible k-points) on 4 vCPUs (AMD EPYC), summing to 2.1 min.", "Together these used 15 vCPU-minutes."]}}